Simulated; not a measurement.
{"formula": "Sc12Ni5Ga", "space_group": "Immm", "property": "optical response and colour of a metal", "method": {"name": "r²SCAN", "program": "dft", "known_error": "In our tests on 21 metals, its reflectance near 633 nm missed the measured one by 4 percentage points in the median, but by 19 to 28 in copper, TiN and AuAl₂, and in an earlier test by 38 in VN."}, "notes": ["The spectrum is that of independent particles, without local fields or spin–orbit coupling. The free electrons' damping isn't calculated, but taken as 0.1 eV. The transitions between bands are smeared by 0.1 eV, and their lifetimes, which would smooth peaks and dips, are left out.", "A reflectance is a flat surface's at normal incidence, and the colour is that of its mirror reflection in daylight. They and ε are means over polarisations. The film is free-standing and has that mean ε, and the sunlight is AM1.5G. The sphere is far smaller than the wavelength, and a value for a range is a mean over photon energy.", "The lowest plasmon is taken as the first energy at which ε₁ rises through zero with an ε₂ under 2, or under 5 if that zero is sharp. The strongest peak of energy loss can lie far higher. Over 8 eV ε₁ often grazes zero, so the plasmon can be many eV wide, and another zero could have counted. Its energy hasn't been tested against measurement."], "structure": {"cell": {"a": 8.677, "b": 8.763, "c": 9.108}, "sites": [["Sc", "8l", 0, 0.1943, 0.2266], ["Sc", "8m", 0.2975, 0, 0.3258], ["Sc", "8n", 0.2832, 0.1821, 0], ["Ni", "2a", 0, 0, 0], ["Ni", "4g", 0, 0.354, 0], ["Ni", "4j", 0.5, 0, 0.1277], ["Ga", "2c", 0.5, 0.5, 0]], "relaxed_in": "r²SCAN", "starting_structure": "a calculated one from the Alexandria database"}, "values": {"unscreened_plasma_energy_of_free_electrons_eV": 1.84, "least_unscreened_plasma_energy_over_polarisations_eV": 1.51, "polarisation_of_plasmon_and_onset": "along b", "lowest_plasmon_eV": 13.36, "interband_onset_eV": null, "reflectance_percent": {"450 nm": 47, "550 nm": 54, "633 nm": 55, "650 nm": 55}, "permittivity_at_633_nm": {"ε1": -2.1, "ε2": 18}, "interband_ε2": {"0.5 eV": 53, "0.75 eV": 41, "1 eV": 44, "1.25 eV": 31, "1.5 eV": 26, "2 eV": 18, "3 eV": 12, "5 eV": 6.7}, "plasmonic_quality_−ε1/ε2_at_633_nm": 0.12, "colour_CIELAB": {"L*": 78, "a*": -1, "b*": 5, "C*": 5}, "sunlight_absorbed_by_an_opaque_piece_percent": 43, "daylight_through_a_10_nm_film_percent": 27, "width_of_hyperbolic_range_eV": 0.0, "absorption_of_a_small_sphere_in_water_um2_per_um3": {"400 to 700 nm": 18, "700 to 1350 nm": 5.2}, "mean_interband_ε2_from_800_to_2500_nm": 38}, "ground_state": {"method": "r²SCAN", "program": "dft", "energy_above_hull_meV_per_atom": 3, "magnetic_order": "none"}, "notes_on_the_results": {"notes": ["The free electrons' plasma energy is 1.84 eV (1.8 along a, 2.2 along b and 1.5 along c). The plasmon is given for light polarised along b, where the crystal conducts best. That polarisation's ε₁ first rises through zero at 0.70 eV, but with an ε₂ of 37 that is too damped to count as a plasmon. The lowest zero that is sharp, or has little loss, is the plasmon at 13.36 eV.", "For light polarised along b, the ε₂ of the transitions between bands is already over 1 at 0.3 eV, the lowest energy that is looked at, so no onset is given. A clear window, in which it stays under 1 just above the plasmon, is looked for only where the plasmon lies under 5 eV.", "At 633 nm, by axis, ε is −2.5 + 16i along a, 1.6 + 18i along b and −5.5 + 21i along c. Depending on the polarisation, it reflects 54% along a, 50% along b and 60% along c, a contrast of 9 points by the unrounded values.", "The absorption of a small sphere of it in water has no strong, clear peak between 0.5 and 5 eV, but rises to 77 μm² per μm³ by 5 eV. The sphere's plasmon needs ε₁ near −3.5 and a small ε₂.", "From 1.59 eV to 3.07 eV, ε₁ is negative for one polarisation and positive for another, and that is the widest of several such stretches. But to count as hyperbolic it has to be larger in size than ε₂ in both, and no such range is 0.05 eV wide. Within that stretch it comes nearest at 2.84 eV, where ε is 2.0 + 13i along a, −2.3 + 14i along b and −1.8 + 11i along c."]}, "run_times": {"this_property": ["r²SCAN single point with independent-particle optics (18 atoms, 192 k-points, 48-point k-mesh for the optics, 304 bands, k·p interpolation between the k-points): 1.8 min on 16 vCPUs (Intel Xeon)."]}}